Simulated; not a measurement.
{"formula": "KAlSb4", "space_group": "Pnma", "property": "relaxed structure and formation energy", "method": {"name": "r²SCAN+rVV10", "program": "dft", "known_error": "On compounds with a large volume per atom in our tests, it missed measured formation enthalpies by 0.06 eV per atom and volumes by 1.7% on average. Its competing phases and elements may have used any of our builds. Put on one zero, their energies agreed within 0.13 meV per atom in nine of ten, but about one magnetic run in fifty ended in another state."}, "notes": ["A learned potential took the relaxation's first steps, and DFT finished it. No distortion of lower symmetry was looked for, except any that an order of spins or orbitals brings, so the crystal may be unstable against one.", "The values with spin–orbit coupling rest on a further run, with no atom moved. All the others leave it out.", "The hull is built from a list of measured and predicted phases of these elements, in the same method. Most of those were relaxed by a learned potential and then loosely by DFT, which in a few left the potential's cell as it was.", "A label such as Sb1 counts that element's sites, in the structure's order.", "The formation energy is relative to bcc K, fcc Al and rhombohedral Sb.", "Our list of phases has no other structure of this formula, so none was compared.", "Without spin–orbit coupling, a narrow gap in r²SCAN+rVV10 of a compound of Sb, Te, Hg or Tl can be too wide as well as too narrow."], "caution": "Some of these results are doubtful; see the notes after them.", "values": {"formation_energy_eV_per_atom": -0.305, "energy_above_hull_meV_per_atom": 0, "cohesive_energy_eV_per_atom": 2.95, "band_gap_eV": 0.5, "gap_is_direct": true, "least_direct_gap_eV": 0.5, "density_g_per_cm3": 4.66, "volume_Å3_per_atom": 32.82, "magnetic_order": "none", "formation_energy_with_spin_orbit_eV_per_atom": -0.304, "band_gap_with_spin_orbit_eV": 0.43, "least_direct_gap_with_spin_orbit_eV": 0.43, "dimensions_of_bonding": 3, "is_polar": false, "nearest_neighbours_Å": {"Al–Sb": 2.68, "Sb–Sb": 2.85, "K–Sb": 3.59}, "neighbours": {"K": "10 Sb (7 at 3.59 to 3.66 and 3 at 4.12 to 4.27 Å), 1 Al at 3.80 Å and 2 K at 4.23 Å", "Al": "4 Sb (3 at 2.68 and 1 at 2.70 Å) and 1 K at 3.80 Å", "Sb1": "1 Al at 2.70 Å, 2 Sb at 2.87 Å and 2 K at 3.66 Å [1 more K at 4.24 Å]", "Sb2": "2 Al at 2.68 Å, 1 Sb at 2.85 Å and 3 K at 3.65 Å", "Sb3": "1 Al at 2.68 Å, 2 Sb at 2.87 Å and 2 K at 3.59 Å", "Sb4": "3 Sb (1 at 2.85 and 2 at 2.87 Å), 4 Al (2 at 3.94 and 2 at 4.00 Å) and 2 K at 4.12 and 4.27 Å [6 more Sb at 3.95 to 4.23 Å]"}, "lowest_mixture_of_other_formulas": [{"formula": "K2Al2Sb3", "space_group": "P2_1/c", "share_of_atoms": 0.583, "formation_energy_eV_per_atom": -0.487, "structure_is_from": "the Materials Project"}, {"formula": "Sb", "share_of_atoms": 0.417}], "energy_above_that_mixture_meV_per_atom": -20}, "structure": {"cell": {"a": 10.4, "b": 4.229, "c": 17.908}, "sites": [["K", "4c", 0.1797, 0.25, 0.0661], ["Al", "4c", 0.315, 0.25, 0.8689], ["Sb", "4c", 0.0344, 0.25, 0.5504], ["Sb", "4c", 0.3333, 0.25, 0.4005], ["Sb", "4c", 0.3818, 0.25, 0.7244], ["Sb", "4c", 0.4353, 0.25, 0.253]], "relaxed_in": "r²SCAN+rVV10", "before_relaxation": {"source": "a calculated one from the Materials Project", "space_group": "Pnma", "cell": {"a": 10.529, "b": 4.254, "c": 18.117}, "sites": [["K", "4c", 0.177, 0.25, 0.0664], ["Al", "4c", 0.3185, 0.25, 0.8683], ["Sb", "4c", 0.0343, 0.25, 0.5498], ["Sb", "4c", 0.3283, 0.25, 0.3991], ["Sb", "4c", 0.3877, 0.25, 0.725], ["Sb", "4c", 0.4312, 0.25, 0.2532]]}}, "notes_on_the_results": {"notes": ["With a gap as narrow as this crystal's, r²SCAN+rVV10 can put the wrong valley lowest, as it does in Ge.", "The relaxed crystal is itself among the listed phases, one from the Materials Project, and the Materials Project or the COD lists a sample in its space group.", "No moments survive from a start with parallel spins.", "The band gap is direct, at Γ."]}, "run_times": {"relaxation_and_ground_state": ["r²SCAN+rVV10 single point, 2 runs (24 atoms): 14 s (16 k-points) and 22 s (12 k-points, spin-polarised) on 4 vCPUs (AMD EPYC).", "r²SCAN+rVV10 single point (24 atoms, 60 k-points): 13 s on 16 vCPUs (AMD EPYC).", "r²SCAN+rVV10 relaxation (24 atoms, 36 k-points, 8 steps): 94 s on 4 vCPUs (Intel Xeon 6975P-C).", "r²SCAN+rVV10 single point with band energies (24 atoms, 36 k-points, bands at 52 k-points): 55 s on 4 vCPUs (Intel Xeon 6975P-C).", "r²SCAN+rVV10 single point with band energies (24 atoms, 36 k-points, bands at 4 k-points): 47 s on 16 vCPUs (AMD EPYC).", "r²SCAN+rVV10+SOC single point with band energies (24 atoms, 16 k-points, bands at 12 k-points): 4 s on one H100 GPU.", "Together these used 28 vCPU-minutes and 4 s of an H100."]}}